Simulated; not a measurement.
{"formula": "SrS3", "space_group": "P-42_1m", "property": "point defect", "of": {"defect": "Sr vacancy"}, "method": {"name": "r²SCAN supercell at one k-point, searched from several starting structures in PBEsol, corrected for its size, and set against HSE06's band edges", "program": "VASP 6.6.1, with our DFT code for the band edges and the permittivity, and pydefect 0.10.1 for the correction", "known_error": "This sort of defect wasn't checked systematically, but donors' levels deeper than 0.1 eV were 0.4 eV from measured ones on average, and anion vacancies' 0.6 eV; formation energies were 0.5 eV off for Schottky and Frenkel pairs, nearly all in halides, and a like calculation of neutral oxygen vacancies was 0.8 eV off."}, "notes": ["Charges from +4 to −2 were calculated, in a supercell of 48 atoms whose images lie 9.5 Å apart. There, at one mean-value k-point, away from Γ, VASP relaxed 17 defect structures with PBEsol, and then, with r²SCAN, the best at each charge that the defect held. A relaxation stops, often at its first step in the second functional, once it is predicted to gain under 4 meV more in the first or 8 meV in the second, and that gain is counted. One that runs out of steps may have up to 50 meV left. The size correction (after Kumagai and Oba) uses a static permittivity of 11.3 to 14.2 by axis.", "Two or more of the vacancy's holes can bond the anions around it in many ways, and the search began from few of those. In our tests on cations' vacancies a wider one lowered some states by over 1 eV, and changed the stable charges of 25 of 38, mostly by adding a positive one low in the gap. So at the charges that hold that many holes the energy may be too high, and a stable charge or a level may be missing or wrong.", "The remaining notes are on the crystal's structure and ground state.", "The gap in r²SCAN is typically 20 to 30% too narrow, by our tests."], "caution": "Some of these results are doubtful; see the notes after them.", "structure": {"cell": {"a": 6.752, "c": 3.961}, "sites": [["Sr", "2a", 0, 0, 0], ["S", "2c", 0, 0.5, 0.1936], ["S", "4e", 0.1846, 0.6846, 0.4734]], "relaxed_in": "r²SCAN", "starting_structure": "a calculated one from the Materials Cloud three-dimensional crystals database, as copied in the data set Massive Atomic Diversity"}, "values": {"host_band_gap_eV": 2.59, "stable_charges": [0, -1, -2], "further_charges_may_be_stable": true, "transition_levels": [{"charges": "0/-1", "above_valence_band_eV": null, "below_conduction_band_eV": null}, {"charges": "-1/-2", "above_valence_band_eV": null, "below_conduction_band_eV": null}], "formation_energy_with_fermi_level_at_valence_band_top_eV": {"0": 1.95, "-1": null, "-2": 3.02}, "formation_energy_with_fermi_level_in_mid_gap_eV": 0.43, "growth_for_these_energies": {"favours_the_defect": "most", "chemical_potentials_from_elements_at_0_K_eV": {"Sr": -4.93}, "in_equilibrium_with": ["the phases into which the crystal would decompose, in its place", "elemental S", "solid SrS from the Materials Project"]}, "unpaired_electrons": {"0": 2, "-1": 1, "-2": 0}}, "ground_state": {"method": "r²SCAN", "program": "our DFT code", "energy_above_hull_meV_per_atom": 40, "magnetic_order": "none"}, "notes_on_the_results": {"notes": ["Aligned by the mean electrostatic potential, HSE06's valence-band top lies 0.45 eV below r²SCAN's, and its conduction-band bottom 0.25 eV above r²SCAN's, whose gap is 1.89 eV with the supercell's settings. Unless it is said below, a deep level stays put while those edges move, so its depth changes by that edge's shift.", "At a charge of 0 the hole has a wide orbital made of the band's own states, so that hole's energy is counted from the valence-band top, and moves with it from r²SCAN to HSE06. It isn't clear whether one of its orbitals shifts with a band edge from r²SCAN to HSE06, which leaves its donor level (between 2.27 and 2.59 eV below the conduction-band bottom), its acceptor level (between 0.21 and 0.54 eV above the valence-band top) and its level (−1/−2) unsettled.", "At a charge of 0, with two unpaired electrons, its 12 nearest S (at first 3.10 to 3.46 Å away) move about 0.05 Å outwards. At a charge of −1, with one unpaired electron, its 12 nearest S (at first 3.10 to 3.46 Å away) move about 0.05 Å outwards. At a charge of −2, its 12 nearest S (at first 3.10 to 3.46 Å away) move about 0.05 Å outwards.", "These energies put the crystal 40 meV per atom above its competing phases of other formulas, so it is taken as level with them, which narrows the chemical potentials' range or fixes them.", "At a charge of −1 the defect can capture an electron from the conduction-band bottom, which frees 1.73 eV. Its luminescence isn't settled, since its level (−1/−2) turns on whether one of its orbitals moves with a band edge, which is in doubt, so these numbers are only for information. The atoms then move, by 1.0 amu^½ Å in mass-weighted distance, and give 0.20 eV to phonons, so the emission peaks at 1.53 eV. Of that relaxation, 0.15 eV is the correction for the cell's size, mostly for the ions' polarisation beyond it. The motion and its forces are only those within the cell. They relax too little within the cell for the phonons' energy to be told from noise, but by a classical estimate the band is 0.24 eV wide at half its height at 300 K. As it came, that energy is 35 meV, for a Huang–Rhys factor of 5.5, which is only for information. The two states' parabolas cross 3.0 eV up, which is the classical barrier to capture without light. Any error in HSE06's gap passes into these energies.", "These numbers aren't settled, and are only for information. With the Fermi level at the valence-band top, the formation energy came out at 1.98 eV at a charge of +1 and 2.16 eV at −1. Counted from the valence-band top, the runs put the level (0/−1) at 0.21 eV and the level (−1/−2) at 0.86 eV.", "With the Fermi level at the valence-band top, the formation energy is 2.65 eV at a charge of +2. By these runs that charge is never stable, and in a larger cell the defect may not keep it.", "With the Fermi level less than 1.08 eV below the conduction-band bottom its energy is below zero, so it would form until it had pushed the Fermi level back.", "Each charge's spin was chosen at a k-point that splits degenerate levels, and in PBEsol unless another came close there, so a higher one may be the true one. HSE06 often makes so wide a gap too narrow, by a few tenths of an eV or, in the widest, by over 2 eV, so levels may lie further from one edge or both than is given, and one just inside the true gap may be missed. The edges' error also passes into the formation energies of charged states, and of those with a shallow or localised carrier.", "The remaining notes are on the crystal's structure and ground state.", "Another structure of this formula, one from the Materials Project in space group Aea2, lies 7 meV per atom below the crystal."]}, "run_times": {"this_property": ["Our DFT code, r²SCAN single point (8 atoms, 48 k-points): 5 s on 4 vCPUs (AMD EPYC).", "Our DFT code, HSE06 single point with band energies (8 atoms, 54 k-points, bands at 3 k-points): 29 s on 16 vCPUs (AMD EPYC).", "Our DFT code, r²SCAN single point with band energies (8 atoms, 108 k-points, bands at 4 k-points): 8 s on 4 vCPUs (AMD EPYC).", "Our DFT code, r²SCAN DFPT Γ-point phonons, permittivity and Born charges with their ground state (8 atoms, 80 k-points, further k-points of its own for the field's response): 18 s on 16 vCPUs (AMD EPYC).", "pydefect, finite-size charge corrections, 20 runs: 2 to 3 s each on 4 vCPUs, summing to 50 s.", "Its runs, timed or not, include those on the perfect crystal, and any on an element, but not those behind its hull of competing phases."]}}